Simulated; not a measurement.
{"formula": "Cs2RbYF6", "space_group": "P-1", "property": "spin–orbit splittings at the band edges", "method": {"name": "r²SCAN with spin–orbit coupling", "program": "dft", "known_error": "In our tests on 11 semiconductors with no atom heavier than tellurium, r²SCAN's split-off energies were typically 5% under the measured ones (in Carrier and Wei, arXiv:cond-mat/0403409), while its gaps are usually too narrow, and its spin splittings have had only one test against measurement (Sakano et al., arXiv:1205.3005)."}, "notes": ["The bands, and so the gap, were made self-consistent with spin–orbit coupling, with no atom moved.", "The crystal has an inversion, which with time reversal keeps every level twofold, so no band's spins are split.", "Coordinates of k are in the reciprocal axes of the conventional cell.", "The remaining notes are on the crystal's structure and ground state.", "The gap of a halide in r²SCAN is typically 25 to 35% too narrow, by our tests."], "structure": {"cell": {"a": 6.73, "b": 6.765, "c": 6.784, "alpha": 119.05, "beta": 89.96, "gamma": 119.77}, "sites": [["Cs", "2i", 0.2462, 0.4987, 0.7419], ["Rb", "1a", 0, 0, 0], ["Y", "1f", 0.5, 0, 0.5], ["F", "2i", 0.227, 1.008, 0.3394], ["F", "2i", 0.2543, 0.5556, 0.3082], ["F", "2i", 0.3551, 0.0397, 0.7935]], "relaxed_in": "r²SCAN", "starting_structure": "a calculated one from the Alexandria database"}, "values": {"r²SCAN_gap_without_the_coupling_eV": 7.24, "r²SCAN_gap_with_the_coupling_eV": 7.23, "valence_top_at": "zone-boundary point k = (0, 0, 0.5)", "conduction_bottom_at": "Γ", "valence_spin_splitting_meV": 0, "valence_spin_splitting_coefficient_α_eV_Å": 0, "conduction_spin_splitting_meV": 0, "conduction_spin_splitting_coefficient_α_eV_Å": 0}, "ground_state": {"method": "r²SCAN", "program": "dft", "energy_above_hull_meV_per_atom": 0, "magnetic_order": "none"}, "notes_on_the_results": {"notes": ["Without the coupling, neither edge is a threefold level that lies clear of the other bands, so no split-off energy is given."]}, "run_times": {"this_property": ["r²SCAN+SOC single point with band energies (10 atoms, 48 k-points, with a search for the band edges over many further k-points): 12 s on 16 vCPUs (AMD EPYC)."]}}